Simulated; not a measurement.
{"material": "amorphous SiO₂/largely crystalline HfO₂ with an oxide layer of 50% P and 50% Y", "family": "dipole layers between amorphous silica and largely crystalline hafnia", "design": {"dopant": "P", "codopant": "Y", "share": 50}, "added_cations_1e14_per_cm2": {"P": 3.63, "Y": 3.63}, "method": "Learned potentials made this structure. NEP89 quenched the two films, and PET-MAD relaxed them, and then, with every mass set to 25 u, melted the middle of the stack at 5000 K, held it at 3200 K for 4.5 ps, cooled it to 1400 K in 9 ps and then to 100 K, and relaxed it. r²SCAN at 500 eV (PAW, Γ point, dipole correction) then relaxed it for up to 12 steps, towards 0.12 eV/Å. Atoms tagged 0 stayed where the potentials put them, and those tagged 2 moved as one body. A threshold shift is the vacuum step of a blank, which is the same stack with a layer of HfO₂, less this stack's. In trials with P alone, no chain of bonds joined the silica to the hafnia in 3 of 16 cells. The shift of such a cell is that of two separate faces with the oxide between them, and not of a bonded gate stack.", "check_against_measurements": "This method missed its check: for six elements, differences between mean shifts were 0.32 V off, where 0.25 was allowed and predicting no change gives 0.44. That supports a large change's direction, and not its size. The other quantities are unchecked. No measured shift was compared for P. Measured with Y alone, in other stacks: −0.14 V for 0.1 nm of its oxide, and −0.22 V for 0.7 nm (Zheng et al., IEEE Transactions on Electron Devices, 2022).", "limits": "There is no silicon channel, gate metal or fixed charge, and the layer was put at the interface by hand. The potentials have no explicit long-range electrostatics. PET-MAD's energies favour large dipoles more than r²SCAN's do, so it probably exaggerates differences between layers. The slab's free faces can set its gap.", "note": "This is one small glass. Its step scatters by about 0.8 V from glass to glass, so only the mean of many is a prediction. A state's shares are as the DFT code divides it among the atoms, and another division would give other shares.", "caution": "Some of these results are doubtful; see the notes after them.", "zero_of_the_shifts": "The blank only adds HfO₂ to HfO₂, which should shift nothing, yet its vacuum step lies 0.26 ± 0.05 V from that of the stack with no layer, for an unknown cause. So the zero of these shifts is unsure by about that much, and those from the blank were mostly more negative than the measured ones.", "threshold_shift_of_all_cells_V": {"mean": -0.352, "standard_error": 0.103, "cells": 126, "mean_from_the_stack_with_no_layer": -0.091}, "r2SCAN": {"vacuum_step_hafnia_less_silica_eV": -1.442, "slab_gap_eV": 4.182, "highest_filled_state_shares": {"Si": 0.0, "O": 0.93, "Hf": 0.06, "Y": 0.0, "P": 0.0}, "lowest_empty_state_shares": {"Si": 0.0, "O": 0.42, "Hf": 0.56, "Y": 0.01, "P": 0.01}, "threshold_shift_V": -0.038, "largest_force_left_eV_per_angstrom": 0.303, "dopants": {"P": {"effective_coordination_number": 3.95, "oxygen_bond_angstrom": 1.533, "share_of_its_oxygens_on_Si": 0.25, "share_of_its_oxygens_on_Hf": 0.5}, "Y": {"effective_coordination_number": 4.79, "oxygen_bond_angstrom": 2.232, "share_of_its_oxygens_on_Si": 0.35, "share_of_its_oxygens_on_Hf": 0.41}}, "Si_O_Si_bridges": 42, "oxygens_on_one_Si": 12, "O_O_bonds": 0}, "structure_from_the_learned_potentials": {"cell_angstrom": [10.5, 10.5, 30.0], "elements": "Si O Si O O O O O O Si O O Si O O O Si O O O Si O O O Si O O O O O Si O Si Si Si Si Si Si O O O O O Si Si O O O Si O O Si O Si Si O O Si O Si O O O O Si O O O O O Si O O Hf O O O O O O O O Hf Hf O Hf O O Hf O O O O O O O O O Hf Hf Hf Hf Hf Hf Hf O Hf O O O O O Hf Hf Hf Hf O O O Hf O O O Hf O O O Hf O O O O O Hf Hf O O O O Hf O Hf O O O O Y O O O O P P P Y P O Y O O O O O O O Y O O", "tags": "001010011000010001111111000001010000111000110110110101100110010001101110211221221112112121212112221212111221111211212211222211222212122112121221111111111111111111111111", "positions_angstrom": [[4.132, 8.754, 6.039], [2.688, 8.373, 5.338], [9.58, 9.774, 12.198], [7.721, 10.191, 6.401], [7.724, 6.391, 12.547], [3.812, 10.216, 6.647], [1.936, 1.716, 6.158], [5.757, 8.065, 11.55], [4.766, 1.537, 16.133], [5.612, 3.394, 6.751], [0.353, 2.418, 8.248], [10.269, 0.332, 6.754], [8.254, 7.881, 8.575], [9.495, 2.933, 10.408], [8.756, 3.938, 8.01], [3.432, 5.638, 8.458], [9.342, 2.672, 8.841], [3.538, 0.356, 11.29], [3.548, 0.625, 18.428], [7.069, 2.356, 10.476], [4.767, 0.45, 17.335], [3.813, 7.714, 9.726], [8.105, 2.705, 12.684], [0.318, 9.027, 11.4], [0.407, 1.832, 6.709], [3.043, 1.366, 8.427], [9.001, 9.326, 8.558], [4.945, 4.82, 6.328], [0.233, 7.231, 5.659], [0.828, 6.982, 12.947], [9.237, 6.753, 6.097], [5.365, 0.819, 9.274], [8.638, 3.799, 6.383], [2.546, 6.866, 9.082], [3.883, 5.871, 6.903], [1.753, 7.31, 6.185], [1.353, 7.752, 11.647], [8.258, 2.982, 14.239], [4.327, 2.665, 10.408], [9.83, 2.774, 5.882], [2.514, 5.866, 6.007], [5.71, 3.415, 8.356], [5.01, 1.37, 13.383], [3.698, 0.503, 12.946], [7.04, 8.724, 6.181], [2.342, 1.013, 13.598], [9.995, 9.962, 13.751], [8.46, 1.379, 8.363], [5.748, 2.402, 9.61], [9.108, 0.628, 11.438], [4.424, 7.41, 6.927], [7.343, 7.688, 11.552], [5.634, 8.903, 5.377], [4.218, 7.495, 11.282], [8.437, 2.081, 11.289], [9.16, 6.843, 7.72], [8.917, 5.226, 5.67], [3.858, 1.164, 9.876], [7.893, 7.349, 10.06], [3.354, 1.25, 6.859], [6.888, 8.104, 7.703], [4.23, 6.01, 11.882], [7.098, 3.296, 6.086], [4.581, 2.198, 6.347], [8.854, 0.055, 7.513], [2.904, 8.242, 12.0], [9.528, 2.205, 14.813], [1.863, 7.658, 7.804], [8.5, 4.621, 14.2], [0.703, 1.093, 17.052], [5.251, 2.283, 14.735], [8.114, 7.74, 5.435], [9.1, 1.558, 24.608], [6.589, 5.442, 19.239], [9.668, 8.587, 16.624], [6.291, 1.555, 24.658], [9.101, 5.06, 24.606], [7.981, 8.88, 20.972], [1.361, 3.306, 22.847], [3.856, 8.556, 24.609], [8.827, 10.363, 19.023], [7.87, 5.163, 20.991], [3.558, 10.273, 20.456], [10.395, 10.304, 24.235], [8.334, 2.179, 17.126], [4.087, 3.055, 20.593], [3.851, 1.562, 24.604], [2.908, 6.29, 18.667], [7.728, 1.557, 23.136], [5.613, 5.09, 17.471], [3.892, 6.805, 22.65], [2.871, 8.419, 20.999], [9.106, 8.558, 24.609], [5.111, 4.861, 20.452], [1.423, 10.229, 19.697], [3.848, 5.06, 24.61], [6.29, 5.056, 24.66], [3.886, 3.313, 22.65], [6.828, 10.493, 20.002], [5.145, 6.806, 24.235], [1.418, 1.509, 18.901], [2.479, 5.058, 23.133], [9.146, 3.182, 20.601], [9.391, 6.711, 20.484], [3.871, 6.748, 20.512], [6.611, 3.307, 22.846], [10.398, 6.807, 24.231], [8.745, 4.69, 16.922], [2.597, 5.186, 20.966], [7.748, 3.658, 18.982], [4.486, 7.543, 15.303], [9.137, 3.305, 22.652], [9.327, 6.72, 17.148], [1.411, 4.94, 19.225], [7.728, 5.057, 23.135], [4.373, 6.517, 17.283], [9.14, 10.305, 22.651], [1.041, 5.057, 24.657], [8.087, 6.777, 18.793], [9.956, 10.062, 20.667], [1.04, 1.556, 24.662], [6.297, 8.558, 24.661], [6.614, 10.306, 22.843], [5.14, 3.307, 24.233], [4.351, 3.569, 14.561], [2.595, 3.216, 19.166], [6.616, 6.808, 22.849], [5.148, 10.305, 24.233], [1.364, 10.307, 22.847], [3.89, 10.303, 22.652], [10.43, 4.889, 20.662], [9.14, 6.808, 22.649], [5.286, 7.082, 19.03], [2.483, 8.558, 23.135], [2.477, 1.557, 23.136], [2.706, 1.567, 21.07], [5.274, 9.334, 20.319], [1.367, 6.808, 22.841], [5.249, 1.495, 20.395], [10.391, 3.305, 24.235], [0.091, 6.419, 18.646], [7.732, 8.557, 23.136], [1.047, 8.555, 24.658], [0.024, 1.703, 20.458], [6.305, 5.794, 14.488], [6.215, 0.204, 18.016], [0.26, 8.136, 14.631], [4.168, 9.613, 13.886], [2.946, 5.736, 15.908], [1.392, 4.253, 17.17], [1.442, 6.811, 10.28], [3.762, 8.91, 15.197], [8.745, 3.445, 17.777], [7.735, 5.964, 14.065], [4.205, 5.527, 13.918], [1.546, 5.069, 15.904], [0.067, 8.223, 20.785], [9.175, 0.188, 16.938], [1.468, 4.181, 14.677], [8.526, 6.946, 14.943], [10.081, 3.3, 18.596], [2.266, 8.805, 15.329], [4.353, 9.556, 16.499], [8.214, 8.876, 12.174], [0.499, 6.205, 15.9], [1.126, 2.009, 15.004], [6.844, 2.569, 14.902], [7.901, 1.549, 21.021]]}, "structure_after_r2SCAN": {"cell_angstrom": [10.5, 10.5, 30.0], "elements": "Si O Si O O O O O O Si O O Si O O O Si O O O Si O O O Si O O O O O Si O Si Si Si Si Si Si O O O O O Si Si O O O Si O O Si O Si Si O O Si O Si O O O O Si O O O O O Si O O Hf O O O O O O O O Hf Hf O Hf O O Hf O O O O O O O O O Hf Hf Hf Hf Hf Hf Hf O Hf O O O O O Hf Hf Hf Hf O O O Hf O O O Hf O O O Hf O O O O O Hf Hf O O O O Hf O Hf O O O O Y O O O O P P P Y P O Y O O O O O O O Y O O", "tags": "001010011000010001111111000001010000111000110110110101100110010001101110211221221112112121212112221212111221111211212211222211222212122112121221111111111111111111111111", "positions_angstrom": [[4.132, 8.754, 6.039], [2.688, 8.373, 5.338], [9.492, 9.859, 12.057], [7.721, 10.191, 6.401], [7.35, 6.334, 12.425], [3.812, 10.216, 6.647], [1.936, 1.716, 6.158], [5.731, 8.249, 11.465], [4.068, 1.767, 15.913], [5.612, 3.394, 6.751], [0.353, 2.418, 8.248], [10.269, 0.332, 6.754], [8.254, 7.881, 8.575], [9.444, 2.88, 10.42], [8.756, 3.938, 8.01], [3.432, 5.638, 8.458], [9.342, 2.672, 8.841], [3.199, 0.393, 11.16], [2.78, 1.008, 18.238], [6.947, 2.549, 10.574], [3.997, 0.734, 17.167], [3.781, 7.804, 9.651], [8.224, 2.507, 12.744], [0.285, 9.071, 11.397], [0.407, 1.832, 6.709], [3.043, 1.366, 8.427], [9.001, 9.326, 8.558], [4.945, 4.82, 6.328], [0.233, 7.231, 5.659], [0.852, 7.037, 12.967], [9.237, 6.753, 6.097], [5.327, 0.864, 9.41], [8.638, 3.799, 6.383], [2.546, 6.866, 9.082], [3.883, 5.871, 6.903], [1.753, 7.31, 6.185], [1.34, 7.795, 11.64], [7.729, 2.962, 14.193], [4.206, 2.732, 10.387], [9.83, 2.774, 5.882], [2.514, 5.866, 6.007], [5.71, 3.415, 8.356], [4.48, 1.516, 13.212], [3.184, 0.655, 12.798], [7.04, 8.724, 6.181], [1.814, 1.263, 13.281], [9.856, 10.295, 13.572], [8.46, 1.379, 8.363], [5.657, 2.472, 9.657], [8.784, 0.504, 11.17], [4.424, 7.41, 6.927], [7.265, 7.71, 11.526], [5.634, 8.903, 5.377], [4.224, 7.593, 11.19], [8.316, 2.06, 11.244], [9.16, 6.843, 7.72], [8.917, 5.226, 5.67], [3.772, 1.215, 9.878], [7.884, 7.39, 10.066], [3.354, 1.25, 6.859], [6.888, 8.104, 7.703], [4.237, 6.093, 11.726], [7.098, 3.296, 6.086], [4.581, 2.198, 6.347], [8.854, 0.055, 7.513], [2.896, 8.264, 11.956], [8.764, 2.127, 15.086], [1.863, 7.658, 7.804], [7.895, 4.598, 14.076], [0.048, 1.302, 16.898], [4.61, 2.487, 14.521], [8.114, 7.74, 5.435], [8.283, 1.941, 24.434], [5.812, 5.804, 19.093], [8.941, 8.828, 16.307], [5.474, 1.938, 24.484], [8.284, 5.443, 24.432], [7.158, 9.225, 20.799], [0.544, 3.69, 22.672], [3.039, 8.939, 24.435], [8.07, 10.697, 18.865], [7.039, 5.618, 20.829], [2.751, 10.637, 20.284], [9.578, 10.688, 24.061], [7.322, 2.417, 17.096], [3.342, 3.405, 20.44], [3.034, 1.946, 24.43], [2.126, 6.669, 18.514], [6.911, 1.94, 22.961], [4.832, 5.32, 17.35], [3.075, 7.189, 22.475], [2.05, 8.792, 20.829], [8.29, 8.941, 24.434], [4.31, 5.237, 20.302], [0.638, 10.614, 19.53], [3.031, 5.443, 24.436], [5.473, 5.439, 24.485], [3.069, 3.696, 22.475], [6.024, 10.806, 19.837], [4.328, 7.19, 24.061], [0.656, 1.896, 18.725], [1.663, 5.441, 22.959], [8.389, 3.496, 20.435], [8.581, 7.096, 20.295], [3.107, 7.165, 20.331], [5.794, 3.69, 22.671], [9.581, 7.19, 24.056], [8.007, 4.914, 16.77], [1.799, 5.626, 20.825], [6.987, 4.043, 18.878], [3.746, 7.751, 15.202], [8.32, 3.689, 22.477], [8.613, 6.973, 16.961], [0.668, 5.34, 19.115], [6.911, 5.44, 22.96], [3.58, 6.723, 17.114], [8.323, 10.688, 22.477], [0.224, 5.44, 24.482], [7.325, 7.113, 18.55], [9.18, 10.453, 20.508], [0.224, 1.939, 24.488], [5.48, 8.941, 24.486], [5.797, 10.689, 22.669], [4.323, 3.69, 24.059], [3.758, 3.791, 14.272], [1.841, 3.599, 19.068], [5.799, 7.191, 22.674], [4.331, 10.688, 24.059], [0.547, 10.69, 22.672], [3.074, 10.687, 22.478], [9.595, 5.235, 20.452], [8.324, 7.191, 22.474], [4.517, 7.409, 18.805], [1.666, 8.941, 22.961], [1.66, 1.94, 22.962], [1.932, 1.939, 20.899], [4.446, 9.645, 20.144], [0.55, 7.192, 22.667], [4.473, 1.823, 20.236], [9.574, 3.689, 24.061], [-0.656, 6.8, 18.486], [6.916, 8.94, 22.962], [0.231, 8.938, 24.484], [-0.715, 2.063, 20.37], [5.709, 5.905, 14.295], [5.418, 0.456, 17.87], [-0.41, 8.188, 14.383], [3.531, 9.841, 13.845], [2.239, 5.773, 15.732], [0.612, 4.562, 17.172], [1.443, 6.831, 10.29], [3.028, 9.127, 15.105], [7.892, 3.675, 17.637], [7.158, 5.955, 13.941], [3.553, 5.76, 13.693], [0.811, 5.153, 15.797], [-0.749, 8.602, 20.632], [8.477, 0.495, 16.782], [0.642, 4.102, 14.722], [7.932, 6.972, 14.787], [9.242, 3.411, 18.403], [1.529, 9.034, 15.166], [3.551, 9.798, 16.41], [8.326, 8.692, 12.297], [-0.184, 6.348, 15.696], [0.388, 1.856, 14.72], [6.217, 2.676, 14.605], [7.121, 1.891, 20.842]]}, "notes_on_the_results": {"known_limit": "The melt's height was fixed by an assumed volume for each oxide, mostly near its crystal's, so the added thickness largely repeats that input, and says little about which volumes suit a glass. Also, the blank's own HfO₂ opens about two Si–O–Si bridges a cell, and leaves about four more oxygens on one Si, so a gain in bridges against the blank needn't mean that a layer makes any. "}, "run_times": ["melt and quench of 2 cells with the learned potential PET-MAD, 64 runs (168 atoms): 2,067 to 4,628 s each on 4 vCPUs (AMD EPYC, Intel Xeon).", "r²SCAN relaxation, 128 runs (168 atoms): 126 to 1,154 s each on 16 vCPUs (AMD EPYC, Intel Xeon).", "HSE06 single point, 4 runs (168 atoms): 426 to 1,003 s each on 16 vCPUs (AMD EPYC, Intel Xeon)."]}